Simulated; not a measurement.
{"material": "amorphous SiO₂/largely crystalline HfO₂ with an oxide layer of Al, at 3.6×10¹⁴ cations/cm²", "family": "thinner and thicker dipole layers between amorphous silica and largely crystalline hafnia", "design": {"dopant": "Al", "codopant": null, "share": 50, "cations": 4}, "added_cations_1e14_per_cm2": {"Al": 3.63}, "method": "Learned potentials made this structure. NEP89 quenched the two films, and PET-MAD relaxed them, and then, with every mass set to 25 u, melted the middle of the stack at 5000 K, held it at 3200 K for 4.5 ps, cooled it to 1400 K in 9 ps and then to 100 K, and relaxed it. r²SCAN at 500 eV (PAW, Γ point, dipole correction) then relaxed it for up to 12 steps, towards 0.12 eV/Å. Atoms tagged 0 stayed where the potentials put them, and those tagged 2 moved as one body. The undoped stacks' and crystalline oxides' values were calculated beforehand in the DFT code, with the same PAW files. A threshold shift is the vacuum step of a blank, which is the same stack with a layer of HfO₂, less this stack's. The blank's layer has as many cations as this one. What HSE06 adds to the blank is taken from a blank with eight. No cell was tested for whether bonds still join the silica to the hafnia.", "check_against_measurements": "At this dose the method failed its check. With La, Al and Y, mean shifts from the blank were 0.165 V off, where predicting no shift gives 0.166, though the three came out in the measured order. From the stack with no layer, which wasn't the check's zero, they were 0.05 V off. The measured values were interpolated or scaled from other doses, and the other elements and quantities are unchecked at this one. Measured with Al alone, in other stacks: +40 mV for each 10¹⁴/cm² (Suarez-Segovia et al., IEEE Electron Device Letters), and +0.12 V for 0.56 nm of its oxide (Zheng et al., IEEE Transactions on Electron Devices, 2022).", "limits": "There is no silicon channel, gate metal or fixed charge, and the layer was put at the interface by hand. The potentials have no explicit long-range electrostatics. PET-MAD's energies favour large dipoles more than r²SCAN's do, so it probably exaggerates differences between layers. The slab's free faces can set its gap. The melt's height is fixed by an assumed volume for each oxide, which the added thickness mostly repeats.", "note": "This is one small glass. Its step scatters from glass to glass by 0.6 to 1.2 V, depending on the layer, so only the mean of many is a prediction. A state's shares are as the DFT code divides it among the atoms, and another division would give other shares.", "zero_of_the_shifts": "The blank only adds HfO₂ to HfO₂, which should shift nothing, yet its vacuum step lies 0.21 ± 0.05 V from that of the stack with no layer, for an unknown cause. So the zero of these shifts is unsure by about that much, and those from the blank were mostly more negative than the measured ones.", "threshold_shift_of_all_cells_V": {"mean": 0.254, "standard_error": 0.081, "cells": 128, "mean_from_the_stack_with_no_layer": 0.468}, "r2SCAN": {"vacuum_step_hafnia_less_silica_eV": -1.99, "slab_gap_eV": 3.814, "highest_filled_state_shares": {"O": 0.96, "Si": 0.01, "Hf": 0.02, "Al": 0.01}, "lowest_empty_state_shares": {"O": 0.41, "Si": 0.0, "Hf": 0.59, "Al": 0.0}, "threshold_shift_V": 0.74, "largest_force_left_eV_per_angstrom": 0.054, "dopants": {"Al": {"effective_coordination_number": 3.8, "oxygen_bond_angstrom": 1.768, "share_of_its_oxygens_on_Si": 0.33, "share_of_its_oxygens_on_Hf": 0.67}}, "Si_O_Si_bridges": 44, "oxygens_on_one_Si": 9, "O_O_bonds": 0}, "structure_from_the_learned_potentials": {"cell_angstrom": [10.5, 10.5, 27.0], "elements": "O O Si O O O O O O Si Si Si Si O O Si O Si O O O Si Si O O Si O O Si O O O O Si O Si Si O O Si O O O O O O O O Si O O O Si O O O O Si Si Si Si O Si Si O O O O O Si O O Hf O O Hf O Hf Hf O O O Hf Hf O O Hf O Hf O Hf O O O Hf O Hf O O O O O Hf O O O O O O O O O O O O O O O O Hf O O Hf Hf O O O Hf O O Hf Hf O O O Hf O O Hf Hf O Hf Hf Hf Al O O O Al Al O Al O O", "tags": "1100100101001000111011101110101010011110011010010110010101100001001110102121212121212111222222121111122122221112111121111112112222112222122121221111111111", "positions_angstrom": [[7.597, 3.929, 13.945], [4.398, 8.629, 9.679], [0.344, 5.976, 6.012], [9.718, 9.804, 5.201], [3.968, 3.966, 10.439], [4.152, 6.838, 7.699], [7.251, 0.693, 5.085], [9.486, 4.206, 10.505], [0.529, 8.757, 7.32], [6.847, 9.313, 12.388], [0.458, 9.596, 8.692], [3.5, 6.407, 6.272], [6.82, 5.202, 13.109], [6.832, 5.11, 6.562], [0.654, 3.058, 7.744], [5.507, 4.121, 6.431], [6.903, 10.339, 9.556], [9.491, 8.34, 10.898], [7.805, 5.512, 8.967], [6.113, 8.684, 7.705], [2.91, 2.205, 8.894], [4.385, 2.933, 9.262], [8.553, 5.492, 10.419], [4.323, 5.068, 5.815], [5.138, 6.974, 16.651], [1.646, 9.276, 11.448], [6.734, 6.389, 14.217], [5.189, 3.599, 7.939], [1.252, 2.037, 8.851], [5.562, 2.706, 5.559], [7.626, 5.539, 11.756], [8.28, 10.356, 7.288], [6.636, 0.42, 12.025], [6.818, 10.139, 7.972], [4.544, 0.043, 5.169], [6.76, 3.114, 15.271], [4.069, 4.974, 11.711], [5.599, 8.417, 11.96], [9.613, 9.229, 9.541], [5.759, 1.071, 5.722], [3.595, 9.379, 7.319], [4.342, 6.38, 10.97], [5.386, 4.674, 12.633], [9.48, 6.137, 6.942], [5.489, 2.582, 14.232], [8.721, 3.647, 7.293], [3.735, 7.748, 5.31], [1.646, 9.372, 9.807], [0.486, 8.895, 5.685], [0.504, 2.208, 10.287], [9.456, 6.807, 10.453], [1.92, 6.02, 6.49], [4.563, 8.34, 8.123], [8.188, 1.947, 10.407], [1.916, 9.595, 5.241], [5.485, 1.964, 10.025], [0.292, 7.362, 5.116], [4.302, 7.96, 11.134], [6.794, 1.134, 10.524], [8.717, 0.44, 5.817], [3.476, 9.358, 5.691], [0.119, 4.393, 5.534], [10.071, 3.192, 6.528], [9.58, 2.654, 10.959], [9.642, 1.796, 5.815], [0.574, 0.648, 8.316], [2.934, 8.379, 11.861], [6.875, 9.267, 14.036], [2.816, 5.013, 12.714], [8.234, 5.179, 7.429], [8.192, 8.755, 11.745], [5.866, 0.78, 7.318], [6.702, 5.937, 20.388], [1.737, 6.974, 15.328], [4.954, 7.051, 20.097], [6.762, 7.762, 15.67], [6.701, 4.564, 21.86], [4.815, 1.874, 17.801], [1.455, 3.274, 21.488], [6.634, 5.427, 18.267], [3.204, 4.565, 21.859], [1.562, 10.441, 15.389], [8.454, 8.524, 21.484], [4.826, 8.753, 17.907], [1.456, 9.779, 19.901], [1.304, 4.761, 16.557], [8.527, 5.016, 17.714], [4.258, 1.347, 15.996], [3.202, 5.937, 20.386], [3.203, 9.814, 21.86], [10.203, 0.691, 20.384], [10.203, 4.567, 21.861], [3.204, 2.124, 21.915], [6.704, 7.374, 21.913], [1.529, 10.127, 17.523], [1.455, 4.528, 19.904], [1.471, 6.847, 17.257], [9.883, 2.07, 15.302], [3.651, 4.519, 15.479], [4.139, 0.011, 13.634], [1.475, 1.771, 17.153], [8.452, 4.529, 19.905], [8.454, 3.273, 21.488], [0.249, 8.47, 17.532], [10.204, 2.126, 21.912], [3.202, 7.373, 21.911], [4.954, 1.802, 20.098], [10.204, 7.377, 21.912], [6.762, 1.282, 18.216], [10.29, 5.896, 18.312], [8.028, 3.69, 16.302], [8.452, 9.778, 19.9], [8.337, 10.013, 16.526], [10.062, 0.366, 18.229], [8.33, 7.0, 16.697], [3.448, 0.377, 18.307], [8.453, 7.053, 20.097], [2.792, 8.484, 17.574], [0.073, 4.589, 14.13], [5.66, 0.391, 14.709], [3.099, 5.969, 18.278], [2.338, 2.201, 14.347], [8.65, 1.558, 17.058], [6.703, 0.688, 20.388], [9.584, 2.445, 12.532], [3.493, 3.346, 18.061], [10.203, 9.817, 21.854], [1.454, 8.524, 21.484], [4.953, 9.775, 19.903], [1.455, 1.805, 20.097], [8.744, 8.84, 17.943], [1.282, 3.548, 18.036], [4.954, 4.526, 19.902], [6.704, 2.124, 21.914], [6.704, 9.815, 21.859], [4.954, 8.521, 21.486], [9.765, 3.178, 18.002], [8.453, 1.805, 20.096], [3.203, 0.688, 20.388], [1.872, 5.211, 14.503], [1.453, 7.054, 20.096], [4.696, 5.082, 17.386], [10.202, 5.939, 20.388], [4.954, 3.273, 21.486], [2.482, 0.362, 13.821], [5.457, 9.503, 16.199], [5.674, 3.436, 16.565], [7.294, 1.565, 15.437], [1.057, 1.662, 15.467], [9.456, 3.298, 14.016], [6.752, 8.439, 18.22], [3.914, 2.84, 15.001], [1.68, 0.114, 12.324], [0.278, 8.502, 11.849]]}, "structure_after_r2SCAN": {"cell_angstrom": [10.5, 10.5, 27.0], "elements": "O O Si O O O O O O Si Si Si Si O O Si O Si O O O Si Si O O Si O O Si O O O O Si O Si Si O O Si O O O O O O O O Si O O O Si O O O O Si Si Si Si O Si Si O O O O O Si O O Hf O O Hf O Hf Hf O O O Hf Hf O O Hf O Hf O Hf O O O Hf O Hf O O O O O Hf O O O O O O O O O O O O O O O O Hf O O Hf Hf O O O Hf O O Hf Hf O O O Hf O O Hf Hf O Hf Hf Hf Al O O O Al Al O Al O O", "tags": "1100100101001000111011101110101010011110011010010110010101100001001110102121212121212111222222121111122122221112111121111112112222112222122121221111111111", "positions_angstrom": [[7.644, 4.111, 13.718], [4.4, 8.753, 9.653], [0.344, 5.976, 6.012], [9.718, 9.804, 5.201], [4.008, 3.985, 10.376], [4.152, 6.838, 7.699], [7.251, 0.693, 5.085], [9.471, 4.251, 10.467], [0.529, 8.757, 7.32], [6.892, 9.322, 12.285], [0.458, 9.596, 8.692], [3.5, 6.407, 6.272], [6.852, 5.419, 12.975], [6.832, 5.11, 6.562], [0.654, 3.058, 7.744], [5.507, 4.121, 6.431], [6.922, 10.34, 9.553], [9.549, 8.347, 10.865], [7.801, 5.567, 8.942], [6.113, 8.684, 7.705], [2.917, 2.194, 8.878], [4.388, 2.919, 9.229], [8.609, 5.579, 10.348], [4.323, 5.068, 5.815], [5.138, 7.202, 16.4], [1.676, 9.276, 11.386], [6.799, 6.54, 14.132], [5.189, 3.599, 7.939], [1.261, 2.036, 8.834], [5.562, 2.706, 5.559], [7.668, 5.775, 11.647], [8.28, 10.356, 7.288], [6.682, 0.446, 11.978], [6.818, 10.139, 7.972], [4.544, 0.043, 5.169], [6.823, 3.28, 15.001], [4.1, 5.084, 11.548], [5.638, 8.414, 11.901], [9.618, 9.294, 9.553], [5.759, 1.071, 5.722], [3.595, 9.379, 7.319], [4.327, 6.463, 10.755], [5.409, 4.911, 12.508], [9.48, 6.137, 6.942], [5.564, 2.748, 13.933], [8.721, 3.647, 7.293], [3.735, 7.748, 5.31], [1.662, 9.282, 9.75], [0.486, 8.895, 5.685], [0.507, 2.248, 10.254], [9.594, 6.837, 10.337], [1.92, 6.02, 6.49], [4.563, 8.34, 8.123], [8.188, 1.988, 10.328], [1.916, 9.595, 5.241], [5.48, 1.958, 10.005], [0.292, 7.362, 5.116], [4.32, 8.022, 11.072], [6.81, 1.164, 10.469], [8.717, 0.44, 5.817], [3.476, 9.358, 5.691], [0.119, 4.393, 5.534], [10.071, 3.192, 6.528], [9.575, 2.693, 10.885], [9.642, 1.796, 5.815], [0.574, 0.648, 8.316], [2.971, 8.414, 11.852], [6.936, 9.363, 13.916], [2.822, 5.12, 12.506], [8.234, 5.179, 7.429], [8.223, 8.714, 11.684], [5.866, 0.78, 7.318], [6.802, 6.166, 20.077], [1.796, 7.185, 15.04], [5.053, 7.28, 19.786], [6.832, 7.98, 15.546], [6.8, 4.793, 21.549], [4.898, 2.081, 17.478], [1.554, 3.503, 21.177], [6.733, 5.632, 17.942], [3.304, 4.794, 21.548], [1.635, 10.626, 15.118], [8.553, 8.753, 21.173], [4.862, 8.997, 17.633], [1.556, 10.008, 19.59], [1.372, 4.954, 16.276], [8.631, 5.223, 17.404], [4.324, 1.568, 15.683], [3.302, 6.166, 20.074], [3.302, 10.043, 21.549], [10.303, 0.92, 20.073], [10.303, 4.796, 21.55], [3.303, 2.353, 21.604], [6.803, 7.602, 21.602], [1.616, 10.338, 17.23], [1.554, 4.757, 19.593], [1.55, 7.062, 16.965], [9.972, 2.244, 15.105], [3.704, 4.699, 15.196], [4.2, 0.16, 13.362], [1.605, 1.978, 16.854], [8.551, 4.758, 19.594], [8.553, 3.502, 21.176], [0.341, 8.685, 17.226], [10.303, 2.354, 21.601], [3.302, 7.602, 21.599], [5.053, 2.031, 19.786], [10.303, 7.605, 21.601], [6.843, 1.485, 17.934], [10.39, 6.12, 18.022], [8.122, 3.847, 16.039], [8.551, 10.007, 19.589], [8.433, 10.204, 16.269], [10.176, 0.592, 17.938], [8.482, 7.193, 16.45], [3.549, 0.57, 17.999], [8.552, 7.282, 19.785], [2.862, 8.686, 17.286], [0.083, 4.766, 13.888], [5.732, 0.574, 14.403], [3.175, 6.168, 17.979], [2.404, 2.364, 14.038], [8.729, 1.754, 16.8], [6.802, 0.917, 20.076], [9.571, 2.483, 12.455], [3.594, 3.547, 17.787], [10.302, 10.046, 21.542], [1.554, 8.753, 21.173], [5.052, 10.004, 19.592], [1.554, 2.034, 19.786], [8.856, 9.024, 17.666], [1.387, 3.738, 17.752], [5.054, 4.755, 19.591], [6.804, 2.352, 21.602], [6.803, 10.044, 21.548], [5.053, 8.75, 21.175], [9.881, 3.382, 17.743], [8.552, 2.033, 19.785], [3.302, 0.917, 20.077], [1.884, 5.404, 14.259], [1.552, 7.282, 19.784], [4.764, 5.296, 17.064], [10.302, 6.168, 20.077], [5.054, 3.502, 21.175], [2.554, 0.52, 13.56], [5.501, 9.766, 15.967], [5.758, 3.647, 16.268], [7.357, 1.738, 15.177], [1.146, 1.849, 15.185], [9.479, 3.466, 13.85], [6.834, 8.599, 17.823], [3.975, 3.037, 14.665], [1.703, 0.193, 12.115], [0.313, 8.524, 11.844]]}, "run_times": ["melt and quench of 2 cells with the learned potential PET-MAD, 64 runs (154 atoms): 1,910 to 7,190 s each on 4 vCPUs (AMD EPYC, Intel Xeon).", "r²SCAN relaxation, 128 runs (154 atoms): 103 to 840 s each on 16 vCPUs (AMD EPYC, Intel Xeon).", "HSE06 single point, 4 runs (154 atoms): 361 to 595 s each on 16 vCPUs (AMD EPYC)."]}